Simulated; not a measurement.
{"formula": "Cs4BiSbCl12", "space_group": "I4_1/amd", "property": "spin–orbit splittings at the band edges", "method": {"name": "r²SCAN with spin–orbit coupling", "program": "dft", "known_error": "In our tests on 11 semiconductors with no atom heavier than tellurium, r²SCAN's split-off energies were typically 5% under the measured ones (in Carrier and Wei, arXiv:cond-mat/0403409), while its gaps are usually too narrow, and its spin splittings have had only one test against measurement (Sakano et al., arXiv:1205.3005)."}, "notes": ["The bands, and so the gap, were made self-consistent with spin–orbit coupling, with no atom moved.", "The crystal has an inversion, which with time reversal keeps every level twofold, so no band's spins are split.", "Coordinates of k are in the reciprocal axes of the conventional cell."], "caution": "The crystal's structure or ground state is in some doubt; see the notes after the results.", "values": {"r²SCAN_gap_without_the_coupling_eV": 0.75, "r²SCAN_gap_with_the_coupling_eV": 0.72, "valence_top_at": "Γ", "conduction_bottom_at": "near k = (0.5, 0, 0)", "valence_spin_splitting_meV": 0, "valence_spin_splitting_coefficient_α_eV_Å": 0, "conduction_spin_splitting_meV": 0, "conduction_spin_splitting_coefficient_α_eV_Å": 0}, "structure": {"origin_choice": 2, "cell": {"a": 10.331, "c": 20.942}, "sites": [["Cs", "16f", 0.2304, 0, 0], ["Bi", "4a", 0, 0.75, 0.125], ["Sb", "4b", 0, 0.25, 0.375], ["Cl", "8e", 0, 0.25, 0.004], ["Cl", "8e", 0, 0.25, 0.2603], ["Cl", "16h", 0, 0.0119, 0.1302], ["Cl", "16h", 0, 0.0178, 0.3759]], "relaxed_in": "r²SCAN+rVV10", "starting_structure": "a calculated one from the Materials Project"}, "ground_state": {"method": "r²SCAN+rVV10", "program": "dft", "energy_above_hull_meV_per_atom": 0, "magnetic_order": "none"}, "notes_on_the_results": {"notes": ["Without the coupling, neither edge is a threefold level that lies clear of the other bands, so no split-off energy is given.", "The remaining notes are on the crystal's structure and ground state.", "The ground state's band edges weren't searched for again with spin–orbit coupling, so its gap with that may be too wide.", "Spin–orbit coupling narrows the gap in r²SCAN+rVV10 little, if at all. In our tests on such compounds of Pb, Bi or Po, that gap was typically 20 to 30% narrower than HSE06's, which may itself be too wide."]}, "run_times": {"this_property": ["r²SCAN single point (36 atoms, 16 k-points): 19 s on 4 vCPUs (AMD EPYC).", "r²SCAN single point (36 atoms, 36 k-points): 13 s on 16 vCPUs (AMD EPYC).", "r²SCAN single point with band energies, 2 runs (36 atoms, 3×3×3 k-mesh): 25 s (bands at 23 k-points) and 34 s (bands at 41 k-points) on 16 vCPUs (AMD EPYC).", "r²SCAN+SOC single point with band energies (36 atoms, 16 k-points, with a search for the band edges over many further k-points): 49 s on 16 vCPUs (AMD EPYC).", "Together these used 34 vCPU-minutes."]}}